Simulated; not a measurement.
{"film": "amorphous SnO₂", "defect": "one added H", "series": "Added H atoms in amorphous SnO₂, from site to site", "method": "Plane-wave PAW DFT in our DFT code, at the one k-point (¼, ¼, ¼) and at the film's own fixed lattice. r²SCAN found the structures, with the middle of a smooth cutoff at 330 eV in the searches and then at 540 eV. HSE06, DD-PBE0 and HISS are single points at those structures, at 510 eV. DD-PBE0 has 1/ε∞ = 0.259 of exact exchange, by the film's calculated ε∞, and HISS is a double range-separated hybrid. An even number of electrons was relaxed without spin, and then tested for a lower magnetic state in r²SCAN, but in the hybrids only at saddles with a narrow gap. \"HSE06, relaxed\" is no single point, but has each structure converged again in HSE06. At each charge DFT relaxed starting structures about the site, and for a full shell that stayed there a learned potential proposed more. The lowest form at the site was taken, which needn't be the lowest in the cell. Where hops were searched, it then settled, step by step, into any lower minimum that it reaches with its electrons kept, either over less than 0.2 eV or, if that minimum is no hop away, by a way no higher than its lowest hop. Values are for the settled form unless they say otherwise. H was searched throughout one sphere, of radius 3.5 Å about an O, so its forms lie at different places. At +1 it's a hydroxyl. At −1 it was searched as H⁻ on metal, and separately as a hydroxyl beside two electrons that metals trap within 4.2 Å of the H, and a level takes the lower of those in each method unless it says otherwise. That second search mostly began by drawing two metals together as the O between them made way, or by making room for a lone pair on any Sn, Sb or Ge. It had no learned potential, hops or settling, so how fast its form arises is unknown, and charge 0 wasn't started from it. A formation energy has the Fermi level at the conduction edge, counts O from ½O₂ and H from ½H₂ at rest, and has Kumagai and Oba's correction for a charge's images. A level (q/q′) is the Fermi level at which those charges tie. Levels are counted from the same method's conduction edge in the perfect cell, with its atoms at rest, so a negative one is in the gap and a positive one in the band. That edge is at Γ, from a 2×2×2 mesh. Electrons that spread over more than a quarter of the atoms are the band's, and give no value. Atoms' shares and charges, lengths and harmonic wavenumbers are r²SCAN's. A free energy adds the ideal gas and three modes for each atom that comes or goes, and no other change in the film's vibrations or edges. To see whether the glass itself had relaxed, each full shell's form was undone, with any missing O put back in the best of up to 25 holes. A form one hop away wasn't, and may include such a gain. It's the end of one of the lowest few hops, and others may end lower. A metal counts as bonded to O and to H within 2.6 and 2.35 Å for Sn. A bond to O is broken or made if it passes that by 0.15 Å on both sides. Coordinates are in Å from the O, the vacant site, the H or the middle of two H.", "film's_making": "The film is modelled by 6 cubic and periodic cells of 156 atoms, with no surface and no hydrogen of their own. They're fully oxidised (Sn at +4), so no cation dopes them, and they have no carriers. A learned potential cooled each from a melt, at 30 K/ps from 1,900 to 700 K, at no pressure. r²SCAN relaxed the cells to zero pressure, though a cube keeps a shear stress, mostly of 1 to 2 GPa, and aged them: it put a vacancy (neutral, and +2) or a proton at each O, or a hydride beside each metal atom, relaxed, undid that and relaxed again, and kept forms that were over 0.04 eV lower with no O–O or metal–metal bond. A wider search can still find lower ones. A sputtered or ALD film isn't made so, and its structure may differ.", "known_errors": "A random sample of defects was repeated, across some tens of amorphous oxides of In or Sn with various other cations. At the same structures, 34 r²SCAN levels differed in VASP by 0.03 eV, and 70 formation energies by 0.05 (root mean squares; 2 and 4% of the gap). From each method's conduction edge, 136 levels lay on average 0.53 eV higher in r²SCAN than in the RPA with G₀W₀'s edge, and 0.38 higher in HSE06 (20 and 14% of G₀W₀'s gap). DD-PBE0's and HISS's differed from the RPA's by 2 and 4% of it (root mean squares), though their gaps are 19 and 23% wider. None of those was a one-electron level, or that of a hydroxyl's own search. At 16 sites in ten oxides with other cations than In, Ga and Zn, about 50% more starts were added to r²SCAN's search for a hydroxyl at −1. Fourteen kept their energy within 0.05 eV. One came out 0.09 eV higher, and one 0.74 lower, which lowers its level by about a third of r²SCAN's gap. The following tests are of the same methods in amorphous In–Ga–Zn oxides. At 34 sites r²SCAN's search was repeated with twice the effort and another seed. Of their 60 forms, 49 kept their energy within 0.05 eV. Seven came out lower, by up to 0.4 eV (about 30% of r²SCAN's gap), and four higher, by up to 0.75. Forms in five compositions were relaxed again in cells eight times as large, in r²SCAN at the lower cutoff and with no new search. Some bare vacancies then gave their electrons to the band, and fell by 0.4 to 1.5 eV (30% of r²SCAN's gap or more), so the small cell can hold forms that a film wouldn't. They were all three neutral ones whose filled level lay within 0.3 eV of the conduction edge, three of 13 from there to 0.7, and seven of nine at +1 within 0.6, but none of 13 deeper forms. With electrons kept at the defect, 39 levels moved by 0.05 eV (root mean square; 4% of that gap), and 81 formation energies by 0.06, but 20 others, in which more than five atoms move over 0.5 Å, by 0.18 (15%). Those tests were made before the hydroxyl was searched at −1. With about twice the starts its energy stayed within 0.05 eV at 17 of 24 sites, fell at six, by up to 0.3 eV (about 25% of r²SCAN's gap), and rose at one, by 0.4. A site then also starts from the whole cell's other minima, which lowered about one in eight, by a median of 0.3 eV and up to 1.2. Others may be missed by as much. In cells eight times as large, 20 forms with two electrons trapped beside one H were relaxed again too. Five of the nine whose filled level lay over r²SCAN's conduction edge or within 0.3 eV of it gave them to the band, but none of 11 deeper ones. With their electrons kept, their levels moved by 0.05 eV (root mean square; 3% of r²SCAN's gap). With the hydroxyl, 13 r²SCAN levels differed in VASP by 0.02 eV (2% of the gap), and 11 lay on average 0.57 eV over the RPA's, HSE06's 0.36 over, DD-PBE0's 0.04 under and HISS's 0.06 over (19, 12, 1 and 2% of G₀W₀'s gap). The correction for images puts its whole charge at the H, which by a model of two point charges lowers its level by about 0.02 eV.", "lab_check": "Nothing that this method gives for defects in this film has been checked against measurements. Against six measured amorphous oxides with Sn or Mg, HSE06's gaps were on average 31% too narrow, and HISS's and DD-PBE0's 12 and 15% off (root mean squares). What follows is of the same method in oxides of In, Ga and Zn alone. We found no measured thermodynamic level or formation energy of this defect in an amorphous film, so those and their trends with composition are unchecked. r²SCAN and HSE06 make H a shallow donor in crystalline ZnO, In₂O₃ and β-Ga₂O₃, as H or muonium is observed to be, while DD-PBE0 and HISS put its (+1/−1) level 0.3 eV under β-Ga₂O₃'s conduction edge. In dense amorphous InGaZnO₄ each method makes the lowest H⁺ stabler than the lowest H⁻ up to the conduction edge, in all eight cells, and in HSE06 no neutral atom was stable at any of 58 sites, as measured carriers and muons imply. A hydroxyl beside two trapped electrons, which was searched after that check, is stabler than the cell's lowest H⁺ at the edge in one of them in DD-PBE0 and HISS, and in none in r²SCAN or HSE06. With no bar set, H⁻'s filled level there (at the 50 or so sites where it stood out from the valence band) was on average 27% shallower in HSE06 than a measured state that grows with H but may be OH's, and 3 to 6% deeper in HISS and DD-PBE0. Five of hydrogen's harmonic wavenumbers in crystalline ZnO and In₂O₃ were 5.3% from measured ones in r²SCAN (root mean square, with the stretches' anharmonicity taken out), which just misses our bar of 5%. HSE06's gap of amorphous InGaZnO₄ is 21% under measured ones, and DD-PBE0's and HISS's are 8 to 9% over.", "cell": {"atoms": "Sn52 O104", "side_Å": 12.62, "film's_density_g/cm³": 6.41}, "site": "cell 4, site 73, an O that was chosen at random, apart from its cell's others", "cell's_gap_eV": {"r²SCAN": 1.07, "HSE06": 2.07, "DD-PBE0": 2.85, "HISS": 3.06, "HSE06, relaxed": 2.15}, "calculated_static_permittivity_in_the_correction": 13.4, "charges": [{"charge": "+1", "starting_structures": "63, of which 13 went to another place or bonding", "hydrogen_is": "a hydroxyl", "hydrogen": [{"nearest_O_Å": 0.992, "next_O_Å": 1.82, "between_those_O_Å": 2.79, "nearest_O's_metals": "Sn at 2.01 Å (5 O), Sn at 2.09 Å (6 O)", "Bader_charge_e": 0.63}], "from_the_chosen_site_Å": 3.07, "film's_change": {"furthest_move": "O by 0.16 Å"}, "atoms_within_3.5_Å_xyz": "H 0.00 0.00 0.00; O 0.10 -0.66 0.73; O -0.34 1.49 -0.99; Sn -0.27 0.47 2.45; Sn 0.55 -2.45 -0.06; O 0.91 1.89 1.72; O -0.43 -2.06 -1.75; O -2.13 0.81 1.53; Sn 0.72 3.00 0.05; O 2.11 -1.83 -1.34; Sn -2.47 1.90 -0.23; O 3.14 0.12 0.50; Sn 0.30 1.40 -3.01", "H's_wavenumbers_cm⁻¹": [3218, 1281, 686], "formation_energy_eV": {"r²SCAN": -1.4, "HSE06": -1.26}, "of_which_the_images'_correction_in_r²SCAN_eV": 0.13, "to_add_for_a_free_energy_eV": {"for its H, against 0.05 bar of H₂": {"250 °C": 0.56}}}, {"charge": "0", "searched_without": "any start from the hydroxyl beside trapped electrons, which with one electron may be a form too, and the lowest", "starting_structures": "2, of which 2 gave electrons to the conduction band", "no_form": "r²SCAN found none here, and the hybrids weren't tried."}, {"charge": "−1", "searched_as": "H⁻ on metal", "starting_structures": "45, of which 25 gave electrons to the conduction band and 4 went to another place or bonding", "hydrogen_is": "H on metal", "hydrogen": [{"nearest_O_Å": 2.151, "its_metals": "Sn at 1.69 Å (6 O)", "Bader_charge_e": -0.28}], "from_the_chosen_site_Å": 2.66, "film's_change": {"furthest_move": "O by 0.50 Å", "bonds_broken": "1 Sn–O", "bonds_made": "1 Sn–O"}, "atoms_within_3.5_Å_xyz": "H 0.00 0.00 0.00; Sn 0.19 1.42 -0.90; O -0.52 -2.09 -0.06; O -0.61 2.04 0.97; O 0.05 -0.70 -2.40; O 2.25 0.46 -1.05; Sn 1.12 -1.96 -1.36; O -0.04 -0.50 2.59; O 2.00 -1.71 0.44; Sn 0.37 -2.16 1.75; O -1.54 1.49 -1.95; O -3.24 0.92 0.09; Sn -1.86 -0.44 -2.85; O -2.85 -1.44 -1.40", "H's_wavenumbers_cm⁻¹": [1968, 933, 567], "highest_filled_Kohn–Sham_level_with_over_8%_on_H,_where_near_or_over_the_valence_edge_eV": {"r²SCAN": -0.5, "HSE06": -1.24, "DD-PBE0": -2.0, "HISS": -2.0, "HSE06, relaxed": -1.43}, "formation_energy_eV": {"r²SCAN": 2.39, "HSE06": 2.23, "DD-PBE0": 1.88, "HISS": 1.85, "HSE06, relaxed": 2.17}, "of_which_the_images'_correction_in_r²SCAN_eV": 0.1, "to_add_for_a_free_energy_eV": {"for its H, against 0.05 bar of H₂": {"100 °C": 0.33, "250 °C": 0.45}}}, {"charge": "−1", "searched_as": "a hydroxyl beside two trapped electrons", "starting_structures": "120, of which 14 went to another place or bonding, 77 gave electrons to the conduction band and 4 trapped their charge elsewhere in the film. The structure given was relaxed from a minimum of another search in this cell", "hydrogen_is": "a hydroxyl", "hydrogen": [{"nearest_O_Å": 1.015, "next_O_Å": 1.47, "between_those_O_Å": 2.48, "nearest_O's_metals": "Sn at 2.15 Å (6 O), Sn at 2.23 Å (6 O), Sn at 2.41 Å (5 O)", "Bader_charge_e": 0.62}], "trapped_electrons": {"of_the_highest_filled_level": "Sn with 5 O has 21% (and gains 0.78 e), Sn with 5 O has 10% (and gains 0.28 e)", "closest_of_those_metals": "Sn–Sn at 2.97 Å, against 3.39 in the perfect film"}, "from_the_chosen_site_Å": 2.6, "film's_change": {"furthest_move": "O by 2.20 Å", "move_over_0.5_Å": "6 O and 3 Sn", "bonds_broken": "3 Sn–O", "bonds_made": "5 Sn–O"}, "atoms_within_3.5_Å_xyz": "H 0.00 0.00 0.00; O -0.75 0.20 -0.66; O 1.14 -0.07 0.92; Sn -2.41 -0.46 0.54; O 1.44 1.79 -1.13; O -1.41 -0.08 2.22; Sn -0.51 2.38 -1.03; Sn -0.27 -1.82 -1.89; O -1.57 -2.13 -0.15; Sn 2.59 0.25 -0.52; Sn 0.18 1.33 2.31; O -1.19 2.25 0.94; O 1.73 -1.03 -1.90; O 0.47 -2.40 2.29; O 0.58 -3.28 -0.70; Sn 2.19 -1.35 2.28; O -1.33 1.66 -2.71; O -3.30 1.10 -0.29", "H's_wavenumbers_cm⁻¹": [2684, 1237, 1230], "trapped_electrons'_Kohn–Sham_level_eV": {"r²SCAN": -0.5, "HSE06": -1.06, "DD-PBE0": -1.79, "HISS": -1.62, "HSE06, relaxed": -0.87}, "formation_energy_eV": {"r²SCAN": 0.06, "HSE06": 0.03, "DD-PBE0": -0.3, "HISS": -0.17, "HSE06, relaxed": -0.09}, "of_which_the_images'_correction_in_r²SCAN_eV": 0.09, "relaxed_at_+1,_in_r²SCAN_at_the_lower_cutoff": {"over_the_form_given_at_+1_eV": 0.91, "film's_furthest_atom_from_its_first_place_Å": 1.86}}], "level_(+1/−1)_from_the_conduction_edge_eV": {"r²SCAN": 0.73, "HSE06": 0.64, "DD-PBE0": 0.31, "HISS": 0.33, "HSE06, relaxed": 0.55}, "that_level_with_each_form_at_−1_eV": {"searched as H⁻ on metal": {"r²SCAN": 1.9, "HSE06": 1.74, "DD-PBE0": 1.4, "HISS": 1.34, "HSE06, relaxed": 1.68}, "searched as a hydroxyl beside two trapped electrons": {"r²SCAN": 0.73, "HSE06": 0.64, "DD-PBE0": 0.31, "HISS": 0.33, "HSE06, relaxed": 0.55}}, "stable_charge_at_the_conduction_edge,_before_any_hop": {"r²SCAN": "+1", "HSE06": "+1", "DD-PBE0": "+1", "HISS": "+1", "HSE06, relaxed": "+1"}, "those_methods_agree_on_it": true, "notes": ["In the second form at −1, the film doesn't go back once the defect is undone, but in r²SCAN stays 0.39 eV over where it began."], "note_on_the_runs": "A run of rough relaxations has up to four, with the time of all and the steps of the longest.", "run_times": ["rough r²SCAN relaxations of a search, in our DFT code, 67 runs (156 to 157 atoms): 68 to 1,806 s each on 4 vCPUs (AMD EPYC, AMD EPYC 9755, Intel Xeon).", "relaxations with a learned potential, and not DFT, 2 runs (157 atoms): 5 to 8 s each on one shared H100.", "r²SCAN relaxation and single point, in our DFT code, 5 runs (156 to 157 atoms): 134 to 199 s each on 8 vCPUs (AMD EPYC).", "single points in HSE06, DD-PBE0, HISS, with the search for lower states, in our DFT code, 4 runs (156 to 157 atoms): 34 to 47 s each on one H100.", "HSE06 relaxation and single point, in our DFT code, 4 runs (156 to 157 atoms): 19 to 37 s each on one H100.", "r²SCAN force constants by finite differences, in our DFT code, 3 runs (157 atoms): 186 to 470 s each on 8 vCPUs (AMD EPYC, AMD EPYC 9755).", "the molecule H₂ in each method, in our DFT code (2 atoms): 61 s on one H200.", "single points in r²SCAN, HSE06, DD-PBE0, HISS, with the search for lower states, in our DFT code (156 atoms): 102 s on one H100.", "single points in HSE06, with the search for lower states, in our DFT code (156 atoms): 34 s on one H100."]}